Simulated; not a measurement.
{"series": "Ta in place of Al at the interfaces of RuAl (CsCl type)", "what_changes": "the other material or the faces that meet", "about": "These values are gathered from the members' own records, and the series may have further members that aren't given here. A pair of members is compared in the methods that have both. The methods disagree on it if two put it in opposite orders, each by more than any stated margin, and it's otherwise too close to tell if one is within that margin. Signs are counted likewise. A percentage is null where the mean size is within the margin. Agreement between methods doesn't show that they're right.", "quantities": [{"quantity": "segregation energy, in eV: the guest's lowest form at the interface less its lowest in the bulk, so negative where it's bound", "methods_and_checks": ["r²SCAN relaxations, from a learned potential's search, with the other methods as single points on those structures, scaled to their own lattices. They're at 0 K, with one guest in a small periodic cell. A guest is kept to its named sort of site, in the bulk too, though it may prefer another. In our tests on 6 cases at interfaces, twice the area moved the lowest segregation energy by 0.04 eV on average (8% of the mean size, and at most 0.11 eV), and the change in the work of separation by 0.07 eV on average (8% of the mean size, and at most 0.18 eV). Harder searches on other potentials found a form over 0.05 eV lower, in the bulk or at the interface, in none of 20 random cases, and on the faces in 4 of 20. None of those tests had a compound wire or SiO2. Too few measurements could be compared to pass or fail our segregation energies at interfaces. Against the only one, a loosely measured enthalpy at Al's interface with Al₂O₃, r²SCAN bound the guest too weakly, by 57% of the measured size."], "members": [{"member": "coincidence interface of RuAl(110) with Ti-terminated TiN(111)", "r²SCAN": 0.06, "PBEsol": 0.02, "RPBE": 0.03}, {"member": "coincidence interface of RuAl(110) with O-terminated α-quartz SiO2(0001)", "note": "In r²SCAN, at the interface, the final single point has forces of up to 0.26 eV/Å, so the form may lie somewhat lower. In r²SCAN and RPBE, at the interface, the cell without the guest is magnetic, which may be an artefact. The clean interface already has Ru on sites of the crystal's Al (2.4 to 2.6 Å from the plane). Sites here are named by their atoms in the clean cell. So a guest or vacancy in such an atom's place is really on the other sublattice, and its binding includes that antisite's removal, while the other element in its place restores the crystal's order.", "r²SCAN": 0.49, "PBEsol": 0.44, "RPBE": 0.44}], "agreement": {"margin": 0.05, "all methods": {"on_each_member's_sign": {"agree": 1, "disagree": 0, "too_close_to_tell": 1}, "on_each_pair's_order": {"agree": 1, "disagree": 0}}, "PBEsol against r²SCAN": {"on_each_member's_sign": {"agree": 1, "disagree": 0, "too_close_to_tell": 1}, "on_each_pair's_order": {"agree": 1, "disagree": 0}, "mean_difference": -0.045, "mean_absolute_difference_as_percent_of_the_mean_size": 16.4, "mean_absolute_difference_in_changes_between_members_as_percent_of_their_mean_size": 2.3}, "RPBE against r²SCAN": {"on_each_member's_sign": {"agree": 1, "disagree": 0, "too_close_to_tell": 1}, "on_each_pair's_order": {"agree": 1, "disagree": 0}, "mean_difference": -0.04, "mean_absolute_difference_as_percent_of_the_mean_size": 14.5, "mean_absolute_difference_in_changes_between_members_as_percent_of_their_mean_size": 4.7}}}, {"quantity": "change in the ideal work of separation, in eV for each guest, when the interface is parted into two free faces, with the guest on the face of the wire", "methods_and_checks": ["r²SCAN relaxations, from a learned potential's search, with the other methods as single points on those structures, scaled to their own lattices. They're at 0 K, with one guest in a small periodic cell. A guest is kept to its named sort of site, in the bulk too, though it may prefer another. In our tests on 6 cases at interfaces, twice the area moved the lowest segregation energy by 0.04 eV on average (8% of the mean size, and at most 0.11 eV), and the change in the work of separation by 0.07 eV on average (8% of the mean size, and at most 0.18 eV). Harder searches on other potentials found a form over 0.05 eV lower, in the bulk or at the interface, in none of 20 random cases, and on the faces in 4 of 20. None of those tests had a compound wire or SiO2. This sort missed its lab check, of the sign of a guest's effect on adhesion. With the guest in the lowest form that counted on either face, r²SCAN (in some cases r²SCAN+rVV10) had the right sign in 12 of 13 cases where it lowers a measured adhesion, and in 6 of 11 where it raises one (3 of 11 before we found values on oxides' faces unsound, and stopped counting them). With the guest kept on the wire's face those were 9 of 13 and 9 of 11. Most of the measurements are loose, and a bare face can be far more reactive than a real one."], "members": [{"member": "coincidence interface of RuAl(110) with Ti-terminated TiN(111)", "note": "In r²SCAN, PBEsol and RPBE, on the faces, the cell without the guest is magnetic, and the guest can change its moments. The clean RuAl parts more easily within itself, so this isn't where the joint would break, and its own atoms may also gain by staying on the other face.", "r²SCAN": -0.16, "PBEsol": -0.1, "RPBE": -0.11}, {"member": "coincidence interface of RuAl(110) with O-terminated α-quartz SiO2(0001)", "note": "In r²SCAN, at the interface, the final single point has forces of up to 0.26 eV/Å, so the form may lie somewhat lower. In r²SCAN and RPBE, at the interface, the cell without the guest is magnetic, which may be an artefact. In r²SCAN and RPBE, on the faces, the cell without the guest is magnetic, which may be an artefact. The clean RuAl parts more easily within itself, so this isn't where the joint would break, and its own atoms may also gain by staying on the other face. So its faces are metastable, and the value of a guest that disturbs them is unsure by up to about 1.3 eV. The bare oxygen-rich face is far more reactive than a real one, and the lowest way of pairing its oxygens wasn't searched for. The clean interface already has Ru on sites of the crystal's Al (2.4 to 2.6 Å from the plane). Sites here are named by their atoms in the clean cell. So a guest or vacancy in such an atom's place is really on the other sublattice, and its binding includes that antisite's removal, while the other element in its place restores the crystal's order.", "r²SCAN": 0.07, "PBEsol": 0.08, "RPBE": 0.08}], "agreement": {"margin": 0.05, "all methods": {"on_each_member's_sign": {"agree": 2, "disagree": 0}, "on_each_pair's_order": {"agree": 1, "disagree": 0}}, "PBEsol against r²SCAN": {"on_each_member's_sign": {"agree": 2, "disagree": 0}, "on_each_pair's_order": {"agree": 1, "disagree": 0}, "mean_difference": 0.035, "mean_absolute_difference_as_percent_of_the_mean_size": 30.4, "mean_absolute_difference_in_changes_between_members_as_percent_of_their_mean_size": 21.7}, "RPBE against r²SCAN": {"on_each_member's_sign": {"agree": 2, "disagree": 0}, "on_each_pair's_order": {"agree": 1, "disagree": 0}, "mean_difference": 0.03, "mean_absolute_difference_as_percent_of_the_mean_size": 26.1, "mean_absolute_difference_in_changes_between_members_as_percent_of_their_mean_size": 17.4}}}]}